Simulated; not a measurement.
{"material": "amorphous Si₁₂Ge₇Se₆₈S₁₃", "family": "selector and phase-change alloys", "design": {"base": "Se", "second": "Ge", "second_percent": 7, "third": "S", "third_percent": 13, "fourth": "Si", "fourth_percent": 12}, "nominal_atomic_percent": {"Ge": 7.0, "S": 13.0, "Se": 68.0, "Si": 12.0}, "method": "One cell of this glass, which learned potentials quenched from the melt and DFT then relaxed. One cell's values scatter about the glass's. The melts were cooled under a load, which was chosen to bring six trial glasses near their measured densities. So fast a quench leaves more disorder than a real glass has, and the composition may really crystallise or unmix. VASP then calculated the cells in r²SCAN+rVV10 at one k-point, without spin. A cell counts as relaxed if no force is over 0.15 eV/Å. A learned potential proposes how the ions follow a strain or a field, and directions in which it slides are pinned. That can leave one cell's modulus a fifth too high. The moduli are Voigt's averages, an upper bound. Neighbours are counted within 0.4 Å of the sum of their covalent radii but not across four-membered rings, and their means are over the atoms. The mean bond length averages each kind of bond's median. The formation energy is from the elements' crystals and molecules, whose runs had their own cutoff and k-meshes, with no correction. The electrons' responses are plain r²SCAN's. The spectrum is of independent electrons on a finer mesh, with the empty bands raised by HSE06's shift. Tauc's line is fitted where α is 100,000 to 400,000 per cm. The index is at 1550 nm, from that spectrum alone. The index leaves out the defects' absorption, below the Tauc gap or under 0.25 eV in r²SCAN. A nearly gapless cell's index can be a fifth from the others'.", "check_against_measurements": {"summary": "Against measurements on chalcogenide films and glasses, this method's mean error, and its root-mean-square error in a change, were: density 3% low and 4% (32 cases, and 1 with no value); Young's modulus 14% low and 20% (32 cases); index 7% high and 11% (18 cases); dielectric constant κ 4% high and 24% (8 cases, and 2 with no value); Tauc gap 22% low and 29% (27 cases). Over amorphous materials of all sorts, they were 1% high and 2% for 50 bond lengths, and 1% high and 13% for 53 coordination numbers. Between like materials the Tauc gap did no better than predicting no change. There were too few cases to judge dielectric constant κ. No formation energy or thermal conductivity was compared.", "properties": {"density": {"bar": "met", "least_change_taken_as_resolved": "10%"}, "Young's modulus": {"bar": "missed, with an error in a change of 20%, against a bar of 13% and 44% for predicting no change", "least_change_taken_as_resolved": "22%"}, "refractive index": {"bar": "missed, with an error in a change of 11%, against a bar of 3.5% and 22% for predicting no change", "least_change_taken_as_resolved": "13%"}, "mean bond length": {"bar": "missed, with an error in a change of 2.7% among films, against a bar of 2% and 22% for predicting no change", "least_change_taken_as_resolved": "4%"}, "mean coordination number": {"bar": "missed, with an error in a change of 13% (15% among films), against a bar of 10% and 69% for predicting no change", "least_change_taken_as_resolved": "17%"}}, "failed": {"Tauc gap, between like materials": "an error in a change of 29%, against a bar of 9% and 24% for predicting no change"}}, "atoms_in_the_cell": {"Ge": 7, "S": 13, "Se": 68, "Si": 12}, "density_g_per_cm3": 3.598, "youngs_modulus_gpa": 10.93, "mean_coordination": 2.38, "mean_bond_length_angstrom": 2.304, "formation_energy_ev_per_atom": -0.179, "bulk_modulus_gpa": 11.34, "shear_modulus_gpa": 4.08, "failures": [], "structure_from_the_learned_potential": {"cubic_cell_side_angstrom": 14.521, "positions_angstrom": {"Ge": [[12.34, 8.53, 3.663], [0.11, 6.086, 4.24], [12.405, 11.897, 2.563], [0.708, 6.363, 13.773], [3.81, 14.062, 4.559], [5.655, 13.887, 2.172], [9.849, 1.154, 4.095]], "S": [[11.389, 6.366, 8.309], [0.886, 7.854, 0.9], [14.198, 5.514, 6.35], [2.194, 9.347, 6.307], [14.509, 8.305, 4.12], [6.073, 4.469, 3.95], [3.775, 6.14, 6.407], [3.433, 12.227, 13.218], [7.127, 12.15, 2.267], [2.488, 7.343, 9.368], [7.52, 6.934, 6.104], [13.394, 9.239, 12.933], [13.275, 5.104, 2.761]], "Se": [[12.351, 1.118, 0.496], [9.573, 9.575, 7.139], [9.515, 3.114, 13.429], [6.664, 7.305, 1.487], [0.641, 2.477, 10.623], [13.658, 1.11, 11.72], [8.287, 13.45, 8.981], [2.427, 10.852, 4.718], [8.581, 2.546, 5.527], [11.728, 8.285, 1.398], [3.314, 4.079, 9.586], [2.123, 5.21, 3.374], [14.227, 11.147, 1.22], [0.524, 4.065, 14.357], [5.363, 9.318, 12.775], [11.351, 11.241, 9.225], [5.004, 3.175, 2.514], [8.267, 8.53, 2.781], [10.384, 11.969, 1.304], [10.98, 3.707, 11.713], [11.122, 12.509, 12.704], [6.143, 5.94, 9.192], [7.951, 10.528, 5.755], [13.528, 8.9, 7.373], [0.334, 12.335, 7.314], [5.452, 11.55, 13.716], [4.969, 8.635, 4.131], [9.817, 5.66, 10.968], [6.069, 0.099, 14.455], [13.522, 13.67, 3.662], [5.182, 9.225, 7.879], [4.171, 1.319, 13.797], [11.146, 6.937, 4.885], [3.214, 0.709, 7.854], [3.326, 13.387, 2.325], [12.459, 12.587, 10.807], [0.776, 1.944, 2.724], [13.964, 14.462, 7.359], [3.487, 13.322, 11.287], [6.3, 13.528, 7.874], [0.849, 11.474, 9.468], [4.313, 4.617, 0.771], [9.807, 5.078, 0.181], [13.344, 7.048, 12.441], [14.461, 4.822, 10.734], [10.605, 4.486, 7.391], [6.677, 6.172, 12.704], [5.147, 3.419, 13.457], [7.665, 12.864, 11.252], [14.384, 0.492, 13.889], [9.675, 13.411, 4.762], [11.217, 1.313, 9.194], [11.966, 10.678, 4.542], [8.237, 4.195, 3.849], [12.325, 3.109, 8.223], [9.14, 8.556, 13.405], [4.225, 12.062, 5.729], [2.785, 6.513, 12.663], [2.421, 1.125, 5.672], [12.356, 9.129, 9.435], [8.479, 8.848, 9.132], [11.831, 2.417, 3.968], [11.589, 14.309, 7.444], [3.166, 11.642, 9.692], [8.868, 0.885, 1.945], [9.3, 14.014, 12.407], [5.933, 0.558, 4.205], [5.448, 1.29, 7.972]], "Si": [[13.674, 9.06, 0.511], [8.946, 6.315, 12.981], [8.961, 13.207, 2.592], [0.533, 4.143, 2.102], [4.049, 8.261, 6.176], [6.934, 8.111, 13.882], [7.149, 8.578, 4.772], [6.874, 7.712, 7.992], [13.166, 1.139, 2.613], [2.075, 5.679, 10.667], [3.947, 6.009, 8.538], [12.597, 6.929, 6.673]]}}, "structure_relaxed_by_dft": {"cubic_cell_side_angstrom": 14.519, "positions_angstrom": {"Ge": [[12.359, 8.541, 3.697], [0.105, 6.103, 4.257], [12.385, 11.888, 2.598], [0.66, 6.374, 13.722], [3.774, 14.124, 4.677], [5.656, 13.869, 2.278], [9.895, 1.118, 4.149]], "S": [[11.409, 6.39, 8.388], [0.834, 7.834, 0.88], [14.224, 5.548, 6.386], [2.203, 9.342, 6.301], [0.021, 8.327, 4.102], [6.21, 4.527, 3.957], [3.859, 6.201, 6.392], [3.489, 12.306, 13.198], [7.114, 12.109, 2.34], [2.611, 7.416, 9.409], [7.583, 7.026, 6.054], [13.338, 9.259, 12.939], [13.247, 5.124, 2.788]], "Se": [[12.312, 0.998, 0.485], [9.6, 9.695, 7.011], [9.485, 2.899, 13.43], [6.669, 7.253, 1.458], [0.737, 2.562, 10.635], [13.692, 1.154, 11.63], [8.333, 13.323, 8.927], [2.387, 10.88, 4.731], [8.67, 2.566, 5.576], [11.689, 8.283, 1.439], [3.435, 4.146, 9.573], [2.105, 5.206, 3.376], [14.204, 11.117, 1.264], [0.447, 4.079, 14.345], [5.382, 9.377, 12.79], [11.452, 11.425, 9.064], [5.047, 3.194, 2.622], [8.294, 8.445, 2.73], [10.357, 11.935, 1.352], [10.904, 3.563, 11.704], [10.96, 12.35, 12.62], [6.242, 6.056, 9.155], [7.931, 10.617, 5.648], [13.604, 8.89, 7.476], [0.316, 12.45, 7.284], [5.484, 11.623, 13.755], [4.97, 8.701, 4.085], [9.515, 5.319, 10.897], [6.145, 0.072, 0.045], [13.561, 13.655, 3.666], [5.24, 9.318, 7.837], [4.275, 1.202, 13.743], [11.177, 6.945, 4.936], [3.246, 0.6, 7.948], [3.316, 13.44, 2.427], [12.433, 12.63, 10.835], [0.797, 1.954, 2.655], [13.892, 0.041, 7.389], [3.586, 13.281, 11.2], [6.559, 13.713, 7.523], [0.773, 11.5, 9.421], [4.256, 4.504, 0.823], [9.637, 4.914, 0.132], [13.334, 7.09, 12.353], [0.005, 4.892, 10.636], [10.599, 4.545, 7.419], [6.505, 6.154, 12.689], [5.191, 3.361, 13.51], [7.559, 12.682, 11.122], [14.226, 0.294, 13.76], [9.734, 13.368, 4.811], [11.066, 1.315, 9.19], [11.975, 10.682, 4.597], [8.376, 4.197, 3.878], [12.259, 3.113, 8.329], [9.128, 8.384, 13.338], [4.031, 12.142, 5.938], [2.803, 6.482, 12.707], [2.475, 1.261, 5.818], [12.243, 9.219, 9.396], [8.549, 9.015, 9.037], [11.876, 2.38, 3.962], [11.511, 14.331, 7.427], [3.085, 11.556, 9.695], [8.841, 0.858, 2.029], [9.156, 13.844, 12.35], [5.949, 0.536, 4.317], [5.463, 1.277, 8.125]], "Si": [[13.62, 9.043, 0.513], [8.796, 6.148, 12.909], [8.948, 13.164, 2.659], [0.489, 4.169, 2.092], [4.093, 8.328, 6.15], [6.899, 8.085, 13.855], [7.161, 8.638, 4.708], [6.953, 7.822, 7.935], [13.202, 1.112, 2.582], [2.162, 5.728, 10.655], [4.037, 6.089, 8.523], [12.623, 6.948, 6.742]]}}, "run_times": ["melt and quench on a learned NEP in LAMMPS, and an anneal on PET-MAD-S 1.6, 6 runs (100 atoms): 1,399 to 1,495 s each on 4 vCPUs (AMD EPYC).", "r²SCAN+rVV10 relaxation in VASP, 6 runs (100 atoms): 438 to 1,115 s each on 16 vCPUs (AMD EPYC, Intel Xeon).", "r²SCAN response to a field in VASP, 4 runs (100 atoms): 1,103 to 2,213 s each on 16 vCPUs (AMD EPYC, Intel Xeon).", "r²SCAN+rVV10 force constants in VASP, 4 runs (100 atoms): 539 to 843 s each on 16 vCPUs (AMD EPYC, Intel Xeon).", "r²SCAN+rVV10 elastic constants in VASP, with no result: 1,137 s on 16 vCPUs (AMD EPYC).", "HSE06 levels in VASP, 4 runs (100 atoms): 191 to 354 s each on 16 vCPUs (AMD EPYC, Intel Xeon).", "r²SCAN optical spectrum in VASP, 4 runs (100 atoms): 413 to 1,045 s each on 16 vCPUs (AMD EPYC, Intel Xeon).", "r²SCAN+rVV10 elastic constants in VASP, 5 runs (100 atoms): 1,081 to 2,140 s each on 16 vCPUs (AMD EPYC, Intel Xeon)."]}